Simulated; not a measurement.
{"formula": "MgCd3S4", "space_group": "P-43m", "property": "point defect", "of": {"defect": "In on Cd's site"}, "method": {"name": "DD-RSH-CAM supercell at one k-point, with the atoms held where r²SCAN+rVV10 left them after a search in PBEsol, and corrected for its size", "program": "VASP 6.6.1, with our DFT code for the band gap and the permittivities, and pydefect 0.10.1 for the correction", "known_error": "Seventeen donors' levels were 0.19 eV from measured ones on average, but the six deeper than 0.1 eV were 0.4 off and the worst 1.7."}, "notes": ["Charges from +1 to −1 were calculated, in a supercell of 48 atoms whose images lie 10.0 Å apart. There, at one mean-value k-point, away from Γ, VASP relaxed eleven defect structures with PBEsol, and then, with r²SCAN+rVV10, the best at each charge that the defect held. A relaxation stops, often at its first step in the second functional, once it is predicted to gain under 4 meV more in the first or 8 meV in the second, and that gain is counted. One that runs out of steps may have up to 50 meV left. The size correction (after Kumagai and Oba) uses a static permittivity of 8.1.", "Only the nearest neighbours are listed, so longer bonds may be left out.", "A shallow level's depth isn't the hybrid's own, since the model takes its mass and permittivity from the study in r²SCAN.", "The remaining notes are on the crystal's structure and ground state.", "The gap in r²SCAN+rVV10 is typically 20 to 30% too narrow, by our tests."], "structure": {"cell": {"a": 5.798}, "sites": [["Mg", "1a", 0, 0, 0], ["Cd", "3c", 0, 0.5, 0.5], ["S", "4e", 0.2435, 0.2435, 0.2435]], "relaxed_in": "r²SCAN+rVV10", "starting_structure": "a calculated one from the Alexandria database"}, "values": {"host_band_gap_eV": 3.38, "stable_charges": [1, 0], "transition_levels": [{"charges": "+1/0", "above_valence_band_eV": 3.34, "below_conduction_band_eV": 0.04, "kind": "shallow donor"}]}, "ground_state": {"method": "r²SCAN+rVV10", "program": "our DFT code", "energy_above_hull_meV_per_atom": 17, "magnetic_order": "none"}, "notes_on_the_results": {"notes": ["VASP then ran DD-RSH-CAM on three of the defect's structures and on the perfect cell, with the atoms held. Those are the states that were stable in r²SCAN or might become so, and the hybrid hasn't tested any other charge. The valence-band top is the perfect cell's highest level, moved by r²SCAN's step from its k-point to the true top, and the gap of 3.4 eV is DD-RSH-CAM's by our DFT code. DD-RSH-CAM's share of exact exchange falls from 100% at short range to 20% at long range, which is the inverse of the crystal's electronic permittivity, and is half way between at 0.4 Å.", "As the Fermi level rises through the gap, the defect's charge goes from +1 to 0. (+1/0) is shallow: no deeper state of its electron was found, and a hydrogen-like model with a calculated band mass of 0.2 free-electron masses binds it by roughly 0.042 eV. No negative state was found to be stable in the gap (though the crossing (+1/−1) lies only 0.27 eV inside the conduction band).", "Counting from the valence-band top, the study from r²SCAN+rVV10's energies, in HSE06's gap of 2.7 eV, has (+1/0) shallow, about 0.042 eV from the conduction-band bottom by a hydrogen-like model.", "At a charge of +1, it has 4 S at 2.46 Å, where Cd had 4 S at 2.53 Å."]}, "run_times": {"this_property": ["Our DFT code, r²SCAN DFPT permittivity and Born charges with their ground state (8 atoms, 5×5×5 k-mesh, further k-points of its own for the field's response): 27 s on 4 vCPUs (AMD EPYC).", "Our DFT code, RPA@r²SCAN dielectric matrix at one q-point with its ground state (8 atoms, 4 k-points, 813 empty bands, 150 eV screening cutoff): 10 s on 16 vCPUs (AMD EPYC).", "Our DFT code, DD-RSH-CAM single point (8 atoms, 54 k-points): 20 s on 16 vCPUs (AMD EPYC).", "Our DFT code, r²SCAN single point, 2 runs (8 atoms): 6 s (54 k-points) and 8 s (256 k-points) on 4 vCPUs (AMD EPYC).", "Our DFT code, r²SCAN single point with band energies, 3 runs (8 atoms): from 7 s (54 k-points, bands at 2 k-points) to 9 s (54 k-points, bands at 19 k-points) on 4 vCPUs (AMD EPYC), summing to 24 s.", "Our DFT code, HSE06 single point (8 atoms, 54 k-points): 14 s on 16 vCPUs (AMD EPYC).", "Our DFT code, r²SCAN DFPT Γ-point phonons, permittivity and Born charges with their ground state (8 atoms, 5×5×5 k-mesh, further k-points of its own for the field's response): 25 s on 16 vCPUs (AMD EPYC).", "pydefect, finite-size charge corrections, 16 runs: 2 to 3 s each on 4 vCPUs (AMD EPYC), summing to 35 s.", "Its runs, timed or not, include those on the perfect crystal, and the semilocal search for the defect's structures."]}}